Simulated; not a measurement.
{"material": "amorphous SiO₂/largely crystalline HfO₂ with an oxide layer of 75% Rb and 25% Ga", "family": "dipole layers between amorphous silica and largely crystalline hafnia", "design": {"dopant": "Ga", "codopant": "Rb", "share": 75}, "added_cations_1e14_per_cm2": {"Ga": 1.81, "Rb": 5.44}, "method": "Learned potentials made this structure. NEP89 quenched the two films, and PET-MAD relaxed them, and then, with every mass set to 25 u, melted the middle of the stack at 5000 K, held it at 3200 K for 4.5 ps, cooled it to 1400 K in 9 ps and then to 100 K, and relaxed it. r²SCAN at 500 eV (PAW, Γ point, dipole correction) then relaxed it for up to 12 steps, towards 0.12 eV/Å. Atoms tagged 0 stayed where the potentials put them, and those tagged 2 moved as one body. The undoped stacks' and crystalline oxides' values were calculated beforehand in the DFT code, with the same PAW files. A threshold shift is the vacuum step of a blank, which is the same stack with a layer of HfO₂, less this stack's.", "check_against_measurements": "This method missed its check: for six elements, differences between mean shifts were 0.32 V off, where 0.25 was allowed and predicting no change gives 0.44. That supports a large change's direction, and not its size. The other quantities are unchecked. No measured shift was compared for Ga. No measured shift was compared for Rb.", "limits": "There is no silicon channel, gate metal or fixed charge, and the layer was put at the interface by hand. The potentials have no explicit long-range electrostatics. PET-MAD's energies favour large dipoles more than r²SCAN's do, so it probably exaggerates differences between layers. The slab's free faces can set its gap. The melt's height is fixed by an assumed volume for each oxide, which the added thickness mostly repeats.", "note": "This is one small glass. Its step scatters from glass to glass by 0.6 to 1.2 V, depending on the layer, so only the mean of many is a prediction. A state's shares are as the DFT code divides it among the atoms, and another division would give other shares.", "zero_of_the_shifts": "The blank only adds HfO₂ to HfO₂, which should shift nothing, yet its vacuum step lies 0.26 ± 0.05 V from that of the stack with no layer, for an unknown cause. So the zero of these shifts is unsure by about that much, and those from the blank were mostly more negative than the measured ones.", "threshold_shift_of_all_cells_V": {"mean": -1.394, "standard_error": 0.114, "cells": 125, "mean_from_the_stack_with_no_layer": -1.127}, "r2SCAN": {"vacuum_step_hafnia_less_silica_eV": -1.193, "slab_gap_eV": 2.622, "highest_filled_state_shares": {"O": 0.93, "Si": 0.03, "Hf": 0.0, "Rb": 0.03, "Ga": 0.0}, "lowest_empty_state_shares": {"O": 0.45, "Si": 0.0, "Hf": 0.55, "Rb": 0.0, "Ga": 0.0}, "threshold_shift_V": -0.806, "largest_force_left_eV_per_angstrom": 0.026, "dopants": {"Ga": {"effective_coordination_number": 3.83, "oxygen_bond_angstrom": 1.849, "share_of_its_oxygens_on_Si": 0.0, "share_of_its_oxygens_on_Hf": 1.0}, "Rb": {"effective_coordination_number": 5.85, "oxygen_bond_angstrom": 2.989, "share_of_its_oxygens_on_Si": 0.5, "share_of_its_oxygens_on_Hf": 0.54}}, "Si_O_Si_bridges": 47, "oxygens_on_one_Si": 3, "O_O_bonds": 0}, "HSE06_on_that_structure": {"vacuum_step_hafnia_less_silica_eV": -1.319, "slab_gap_eV": 3.655}, "structure_from_the_learned_potentials": {"cell_angstrom": [10.5, 10.5, 29.0], "elements": "O O O O Si O O Si O O O Si O O Si O O Si O O O O O O O O O O Si O Si O Si O O Si O Si O O O O Si O Si O O Si O O Si Si Si O O Si O O O O O Si Si O Si Si O Si Si Si O O O O O O O O O O O Hf Hf O Hf Hf O O O O O O O O O O O O O Hf O Hf O Hf O O O Hf O O O O Hf O O O O O Hf O Hf O Hf Hf Hf Hf Hf Hf Hf Hf O O O Hf Hf O O Hf O O O Hf O Hf O Rb Rb Rb Rb O O Ga Ga Rb O O O Rb", "tags": "10111101010011110011001101001001100010001001010101010111000000010100100111211111222121211122212122222212121112221111221211211111212212222222111211111111111111", "positions_angstrom": [[1.07, 1.78, 9.934], [8.316, 8.392, 5.367], [7.655, 5.235, 18.394], [1.269, 0.342, 12.207], [1.24, 1.814, 11.536], [8.649, 4.638, 12.115], [6.318, 6.711, 5.188], [4.213, 2.287, 11.34], [1.421, 1.264, 5.442], [6.351, 0.453, 10.414], [6.534, 1.057, 5.867], [5.37, 5.598, 5.88], [4.047, 9.617, 10.079], [4.238, 5.285, 9.642], [8.449, 8.809, 11.464], [10.476, 2.712, 12.054], [9.181, 1.003, 5.508], [1.27, 0.757, 8.739], [7.558, 9.872, 12.246], [7.93, 2.072, 11.58], [0.269, 9.429, 5.643], [5.67, 9.144, 5.675], [7.997, 7.332, 12.039], [3.088, 7.491, 8.891], [2.613, 5.385, 7.483], [6.598, 5.548, 10.729], [7.86, 4.992, 8.044], [8.038, 2.604, 7.225], [5.025, 5.266, 11.093], [3.978, 0.631, 5.643], [2.709, 4.539, 6.099], [9.124, 6.139, 10.027], [2.69, 8.772, 9.799], [3.137, 3.019, 6.396], [5.168, 0.045, 7.94], [8.206, 8.943, 8.267], [1.464, 9.727, 9.298], [0.126, 0.5, 6.026], [1.202, 4.577, 5.506], [2.591, 0.856, 7.812], [2.656, 2.526, 11.905], [9.595, 8.329, 7.688], [6.825, 8.054, 5.949], [4.46, 6.176, 12.244], [2.78, 1.459, 6.311], [4.155, 1.73, 9.819], [8.992, 4.563, 5.705], [8.06, 5.922, 11.26], [10.44, 6.802, 5.714], [4.943, 3.697, 11.545], [10.389, 5.257, 6.187], [1.048, 9.209, 12.265], [3.793, 6.082, 8.324], [10.029, 8.956, 11.806], [9.341, 3.598, 9.813], [6.797, 0.924, 12.182], [3.939, 5.173, 5.211], [8.042, 10.459, 7.702], [7.034, 8.044, 7.578], [0.086, 0.824, 7.638], [4.993, 6.322, 7.28], [9.786, 8.22, 6.073], [7.77, 4.099, 6.695], [8.227, 8.863, 9.862], [9.235, 4.966, 8.914], [5.023, 0.343, 9.534], [6.305, 4.276, 6.036], [5.329, 0.082, 6.317], [9.026, 3.202, 11.368], [7.97, 1.132, 6.59], [10.423, 5.112, 7.822], [2.103, 8.379, 11.299], [0.68, 3.913, 18.379], [6.604, 2.797, 19.087], [5.801, 7.101, 23.758], [2.809, 2.12, 19.417], [4.591, 4.111, 19.956], [7.075, 7.385, 19.655], [6.979, 10.412, 19.531], [0.965, 4.621, 15.375], [8.563, 1.85, 21.995], [1.843, 8.846, 23.384], [4.43, 0.098, 22.285], [3.316, 4.056, 17.098], [9.677, 3.6, 22.285], [5.8, 5.688, 19.544], [5.841, 5.344, 21.802], [1.037, 1.02, 18.08], [10.229, 6.459, 17.088], [8.672, 8.736, 17.894], [8.242, 7.096, 23.81], [2.991, 0.097, 23.808], [3.314, 5.348, 21.996], [4.23, 10.376, 20.191], [0.55, 7.099, 23.756], [10.14, 7.148, 20.076], [5.801, 3.597, 23.759], [0.593, 8.846, 21.799], [2.991, 3.597, 23.812], [1.842, 5.347, 23.384], [8.242, 0.097, 23.808], [7.095, 8.846, 23.385], [8.495, 4.2, 15.731], [1.843, 1.845, 23.384], [4.325, 8.965, 18.031], [0.591, 5.348, 21.798], [1.483, 9.186, 18.918], [1.549, 7.712, 20.097], [4.5, 7.192, 20.213], [3.314, 1.849, 21.995], [8.565, 8.847, 21.995], [8.562, 5.348, 21.994], [8.824, 6.937, 18.592], [5.096, 6.194, 17.75], [4.994, 1.233, 12.279], [1.406, 8.709, 13.75], [8.242, 3.599, 23.812], [5.841, 1.839, 21.802], [0.696, 7.992, 15.512], [0.591, 1.838, 21.8], [1.664, 5.084, 17.187], [9.721, 0.41, 20.061], [7.094, 1.846, 23.386], [7.892, 1.609, 19.943], [5.688, 8.951, 19.681], [0.74, 2.365, 19.542], [3.003, 0.233, 18.608], [7.719, 3.457, 17.424], [4.428, 3.598, 22.288], [4.488, 2.982, 18.254], [2.991, 7.097, 23.809], [5.842, 8.845, 21.802], [2.278, 6.466, 18.766], [9.68, 0.098, 22.283], [7.094, 5.347, 23.386], [3.314, 8.847, 21.995], [0.551, 3.599, 23.754], [4.429, 7.099, 22.285], [5.801, 0.098, 23.758], [0.55, 0.098, 23.756], [8.659, 1.526, 17.814], [9.879, 10.33, 18.039], [0.049, 9.691, 16.217], [9.679, 7.098, 22.283], [2.425, 7.13, 16.246], [4.241, 2.455, 14.706], [6.498, 0.007, 16.263], [1.644, 5.622, 12.608], [4.751, 8.792, 12.695], [6.907, 1.172, 13.791], [5.954, 3.302, 16.701], [3.641, 7.285, 17.683], [9.803, 5.381, 15.452], [6.031, 5.674, 15.045], [4.186, 1.161, 17.367], [9.894, 6.913, 14.484], [9.413, 3.158, 20.167], [9.534, 1.567, 14.562]]}, "structure_after_r2SCAN": {"cell_angstrom": [10.5, 10.5, 29.0], "elements": "O O O O Si O O Si O O O Si O O Si O O Si O O O O O O O O O O Si O Si O Si O O Si O Si O O O O Si O Si O O Si O O Si Si Si O O Si O O O O O Si Si O Si Si O Si Si Si O O O O O O O O O O O Hf Hf O Hf Hf O O O O O O O O O O O O O Hf O Hf O Hf O O O Hf O O O O Hf O O O O O Hf O Hf O Hf Hf Hf Hf Hf Hf Hf Hf O O O Hf Hf O O Hf O O O Hf O Hf O Rb Rb Rb Rb O O Ga Ga Rb O O O Rb", "tags": "10111101010011110011001101001001100010001001010101010111000000010100100111211111222121211122212122222212121112221111221211211111212212222222111211111111111111", "positions_angstrom": [[1.078, 1.815, 9.899], [8.316, 8.392, 5.367], [7.732, 5.279, 18.187], [1.309, 0.378, 12.138], [1.258, 1.859, 11.498], [8.65, 4.647, 12.097], [6.318, 6.711, 5.188], [4.228, 2.318, 11.306], [1.421, 1.264, 5.442], [6.36, 0.472, 10.391], [6.534, 1.057, 5.867], [5.37, 5.598, 5.88], [4.039, 9.646, 10.072], [4.244, 5.28, 9.631], [8.462, 8.828, 11.463], [10.488, 2.737, 12.028], [9.181, 1.003, 5.508], [1.27, 0.757, 8.739], [7.551, 9.884, 12.229], [7.942, 2.075, 11.562], [0.269, 9.429, 5.643], [5.67, 9.144, 5.675], [8.028, 7.344, 12.03], [3.104, 7.503, 8.87], [2.613, 5.385, 7.483], [6.621, 5.575, 10.7], [7.86, 4.992, 8.044], [8.038, 2.604, 7.225], [5.054, 5.276, 11.064], [3.978, 0.631, 5.643], [2.709, 4.539, 6.099], [9.147, 6.148, 10.014], [2.697, 8.782, 9.775], [3.137, 3.019, 6.396], [5.168, 0.045, 7.94], [8.206, 8.943, 8.267], [1.461, 9.73, 9.283], [0.126, 0.5, 6.026], [1.202, 4.577, 5.506], [2.591, 0.856, 7.812], [2.67, 2.584, 11.853], [9.595, 8.329, 7.688], [6.825, 8.054, 5.949], [4.477, 6.183, 12.211], [2.78, 1.459, 6.311], [4.176, 1.769, 9.78], [8.992, 4.563, 5.705], [8.082, 5.942, 11.246], [10.44, 6.802, 5.714], [4.998, 3.706, 11.516], [10.389, 5.257, 6.187], [1.076, 9.248, 12.218], [3.793, 6.082, 8.324], [10.042, 9.012, 11.793], [9.341, 3.599, 9.8], [6.784, 0.93, 12.14], [3.939, 5.173, 5.211], [8.042, 10.459, 7.702], [7.034, 8.044, 7.578], [0.086, 0.824, 7.638], [4.993, 6.322, 7.28], [9.786, 8.22, 6.073], [7.77, 4.099, 6.695], [8.233, 8.868, 9.86], [9.235, 4.966, 8.914], [5.021, 0.364, 9.528], [6.305, 4.276, 6.036], [5.329, 0.082, 6.317], [9.026, 3.212, 11.355], [7.97, 1.132, 6.59], [10.423, 5.112, 7.822], [2.101, 8.378, 11.257], [0.784, 3.958, 18.192], [6.69, 2.892, 18.917], [5.898, 7.161, 23.549], [2.894, 2.148, 19.23], [4.656, 4.161, 19.755], [7.156, 7.436, 19.451], [7.051, 10.473, 19.309], [1.023, 4.617, 15.203], [8.661, 1.909, 21.786], [1.941, 8.906, 23.175], [4.527, 0.158, 22.076], [3.401, 4.073, 16.886], [9.775, 3.659, 22.076], [5.898, 5.723, 19.335], [5.939, 5.404, 21.593], [1.105, 1.064, 17.887], [10.313, 6.499, 16.896], [8.742, 8.765, 17.681], [8.34, 7.155, 23.601], [3.088, 0.157, 23.599], [3.412, 5.408, 21.787], [4.316, 10.421, 19.989], [0.648, 7.159, 23.547], [10.213, 7.199, 19.868], [5.898, 3.657, 23.55], [0.691, 8.905, 21.59], [3.089, 3.657, 23.603], [1.94, 5.407, 23.175], [8.34, 0.156, 23.599], [7.193, 8.906, 23.176], [8.557, 4.249, 15.548], [1.941, 1.905, 23.175], [4.397, 8.992, 17.838], [0.689, 5.408, 21.589], [1.535, 9.215, 18.709], [1.622, 7.752, 19.897], [4.592, 7.24, 20.006], [3.412, 1.908, 21.786], [8.663, 8.906, 21.786], [8.66, 5.408, 21.785], [8.888, 6.977, 18.395], [5.168, 6.21, 17.552], [4.969, 1.226, 12.225], [1.502, 8.791, 13.69], [8.34, 3.658, 23.602], [5.939, 1.899, 21.593], [0.752, 8.02, 15.4], [0.688, 1.898, 21.591], [1.754, 5.112, 16.985], [9.793, 0.459, 19.873], [7.192, 1.905, 23.177], [7.957, 1.669, 19.759], [5.773, 8.997, 19.479], [0.825, 2.409, 19.344], [3.071, 0.271, 18.424], [7.78, 3.484, 17.218], [4.526, 3.658, 22.079], [4.56, 3.012, 18.071], [3.089, 7.157, 23.6], [5.94, 8.905, 21.592], [2.348, 6.506, 18.571], [9.777, 0.158, 22.074], [7.192, 5.407, 23.177], [3.412, 8.907, 21.786], [0.648, 3.659, 23.545], [4.527, 7.159, 22.076], [5.899, 0.158, 23.548], [0.648, 0.157, 23.547], [8.729, 1.573, 17.62], [9.943, 10.367, 17.864], [0.115, 9.743, 16.053], [9.777, 7.158, 22.074], [2.502, 7.154, 16.061], [4.122, 2.306, 14.644], [6.568, -0.038, 16.141], [1.67, 5.629, 12.49], [4.692, 8.803, 12.757], [6.87, 1.198, 13.742], [6.017, 3.278, 16.511], [3.721, 7.312, 17.494], [9.873, 5.417, 15.259], [5.918, 5.442, 14.758], [4.256, 1.177, 17.188], [10.021, 6.942, 14.289], [9.495, 3.211, 19.957], [9.518, 1.542, 14.454]]}, "run_times": ["melt and quench of 2 cells with the learned potential PET-MAD, 64 runs (158 atoms): 2,617 to 5,335 s each on 4 vCPUs (AMD EPYC, Intel Xeon).", "r²SCAN relaxation, 125 runs (158 atoms): 124 to 1,173 s each on 16 vCPUs (AMD EPYC, Intel Xeon).", "HSE06 single point, 4 runs (158 atoms): 615 to 832 s each on 16 vCPUs (Intel Xeon)."]}